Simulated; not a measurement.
{"series": "TiHCl3* + H* → TiCl3* + H2*, on the clean faces of conductors", "what_changes": "the face", "about": "These values are gathered from the members' own records, and the series may have further members that aren't given here. A pair of members is compared in the methods that have both. The methods disagree on it if two put it in opposite orders, each by more than any stated margin, and it's otherwise too close to tell if one is within that margin. Signs are counted likewise. A percentage is null where the mean size is within the margin. Agreement between methods doesn't show that they're right.", "quantities": [{"quantity": "the reaction's energy, in eV", "methods_and_checks": ["Plane-wave PAW DFT. rev-vdW-DF2 made the structures and vibrations, from starts that learned potentials proposed, and r²SCAN+rVV10, optB88-vdW and RPBE are single points on those structures. optB88-vdW is close kin to rev-vdW-DF2, so their agreement shows little, and RPBE has no dispersion, so it binds large fragments too weakly. A star marks what is adsorbed. Each fragment is alone in its cell on a clean face, where a film that grows is crowded and rough. Energies are electronic, with no zero-point energy unless they say so. Against 9 binding energies of H, O and small molecules on Ru, Rh and Ir, derived from measurements, the mean absolute error was 0.33 eV (29% of the mean size) in rev-vdW-DF2, 0.49 (43%) in r²SCAN+rVV10, 0.33 (29%) in optB88-vdW and 0.29 (25%) in RPBE. In rev-vdW-DF2, all of them were too strong. RPBE's error is mostly that of NH₃ and two alkanes, which it binds too weakly or not at all. In rev-vdW-DF2, 7 differences between them of over 0.2 eV (0.61 on average) were 25% off, and 100% had the right sign. So rev-vdW-DF2 missed our pass mark (0.2 eV and 25%, with differences under 50% off and 85% right in sign). Trends between faces are barely tested. No measured case had a halogen, a precursor or a large ligand, or was on Mo or a compound. In all 26 whole reactions that were checked against tabulated enthalpies (of metal halides, carbonyls and RuO₄), all four methods put the way from the gaseous precursor to the film too far uphill, by a mean 1.6 to 1.9 eV a molecule (47% to 57% of the mean size). Their spread doesn't show this error, and how it's shared among the steps is unknown."], "members": [{"member": "Al₃Ti(110)", "note": "TiCl3* has a moment in r²SCAN+rVV10 that differs from rev-vdW-DF2's by over 2 μB, so that energy may include the slab's own magnetism.", "rev-vdW-DF2": 0.65, "r²SCAN+rVV10": 0.62, "optB88-vdW": 0.63, "RPBE": 0.37}, {"member": "γ-TiAl(110)", "note": "TiCl3* has a moment, but r²SCAN+rVV10 would make the whole slab a magnet. So that method ran without spin, and its energy includes rev-vdW-DF2's change with spin, of -0.01 eV. TiCl3* has a moment in RPBE that differs from rev-vdW-DF2's by over 2 μB, so that energy may include the slab's own magnetism.", "rev-vdW-DF2": 1.08, "r²SCAN+rVV10": 1.24, "optB88-vdW": 1.07, "RPBE": 0.79}], "agreement": {"margin": 0.05, "all methods but RPBE": {"on_each_member's_sign": {"agree": 2, "disagree": 0}, "on_each_pair's_order": {"agree": 1, "disagree": 0}}, "all methods": {"on_each_member's_sign": {"agree": 2, "disagree": 0}, "on_each_pair's_order": {"agree": 1, "disagree": 0}}, "r²SCAN+rVV10 against rev-vdW-DF2": {"on_each_member's_sign": {"agree": 2, "disagree": 0}, "on_each_pair's_order": {"agree": 1, "disagree": 0}, "mean_difference": 0.065, "mean_absolute_difference_as_percent_of_the_mean_size": 11.0, "mean_absolute_difference_in_changes_between_members_as_percent_of_their_mean_size": 44.2}, "optB88-vdW against rev-vdW-DF2": {"on_each_member's_sign": {"agree": 2, "disagree": 0}, "on_each_pair's_order": {"agree": 1, "disagree": 0}, "mean_difference": -0.015, "mean_absolute_difference_as_percent_of_the_mean_size": 1.7, "mean_absolute_difference_in_changes_between_members_as_percent_of_their_mean_size": 2.3}, "RPBE against rev-vdW-DF2": {"on_each_member's_sign": {"agree": 2, "disagree": 0}, "on_each_pair's_order": {"agree": 1, "disagree": 0}, "mean_difference": -0.285, "mean_absolute_difference_as_percent_of_the_mean_size": 32.9, "mean_absolute_difference_in_changes_between_members_as_percent_of_their_mean_size": 2.3}}}, {"quantity": "the barrier, as the rise from the reactants to the highest of them, the top and the products, in eV", "methods_and_checks": ["Plane-wave PAW DFT. rev-vdW-DF2 made the structures and vibrations, from starts that learned potentials proposed, and r²SCAN+rVV10, optB88-vdW and RPBE are single points on those structures. optB88-vdW is close kin to rev-vdW-DF2, so their agreement shows little, and RPBE has no dispersion, so it binds large fragments too weakly. A star marks what is adsorbed. Each fragment is alone in its cell on a clean face, where a film that grows is crowded and rough. Energies are electronic, with no zero-point energy unless they say so. Against 15 barriers of small molecules on Ru, Rh, Ir and NiAl, derived from measurements (three are those of functionals that match molecular beams, one of them RPBE), the mean absolute error was 0.41 eV (46% of the mean size) in rev-vdW-DF2, 0.50 (55%) in r²SCAN+rVV10, 0.35 (39%) in optB88-vdW and 0.16 (18%) in RPBE. On average rev-vdW-DF2 put the 7 from the gas 0.56 eV (77%) too low, the 5 splittings on the surface 0.29 eV (31%) too low and the 3 recombinations 0.28 eV (22%) too high. In rev-vdW-DF2, 29 differences between them of over 0.2 eV (0.87 on average) were 58% off, and 86% had the right sign. So rev-vdW-DF2 missed our pass mark (0.2 eV and 25%, with differences under 50% off and 85% right in sign). RPBE met it. Trends between faces are barely tested. No measured case had a halogen, a precursor or a large ligand, or was on Mo or a silicide. In all 26 whole reactions that were checked against tabulated enthalpies (of metal halides, carbonyls and RuO₄), all four methods put the way from the gaseous precursor to the film too far uphill, by a mean 1.6 to 1.9 eV a molecule (47% to 57% of the mean size). Their spread doesn't show this error, and how it's shared among the steps is unknown."], "members": [{"member": "Al₃Ti(110)", "note": "TiCl3* has a moment in r²SCAN+rVV10 that differs from rev-vdW-DF2's by over 2 μB, so that energy may include the slab's own magnetism. ", "rev-vdW-DF2": 0.91, "r²SCAN+rVV10": 0.93, "optB88-vdW": 0.92, "RPBE": 0.81}, {"member": "γ-TiAl(110)", "note": "TiCl3* has a moment, but r²SCAN+rVV10 would make the whole slab a magnet. So that method ran without spin, and its energy includes rev-vdW-DF2's change with spin, of -0.01 eV. TiCl3* has a moment in RPBE that differs from rev-vdW-DF2's by over 2 μB, so that energy may include the slab's own magnetism. ", "rev-vdW-DF2": 1.47, "r²SCAN+rVV10": 1.54, "optB88-vdW": 1.47, "RPBE": 1.38}], "agreement": {"margin": 0.05, "all methods but RPBE": {"on_each_member's_sign": {"agree": 2, "disagree": 0}, "on_each_pair's_order": {"agree": 1, "disagree": 0}}, "all methods": {"on_each_member's_sign": {"agree": 2, "disagree": 0}, "on_each_pair's_order": {"agree": 1, "disagree": 0}}, "r²SCAN+rVV10 against rev-vdW-DF2": {"on_each_member's_sign": {"agree": 2, "disagree": 0}, "on_each_pair's_order": {"agree": 1, "disagree": 0}, "mean_difference": 0.045, "mean_absolute_difference_as_percent_of_the_mean_size": 3.8, "mean_absolute_difference_in_changes_between_members_as_percent_of_their_mean_size": 8.9}, "optB88-vdW against rev-vdW-DF2": {"on_each_member's_sign": {"agree": 2, "disagree": 0}, "on_each_pair's_order": {"agree": 1, "disagree": 0}, "mean_difference": 0.005, "mean_absolute_difference_as_percent_of_the_mean_size": 0.4, "mean_absolute_difference_in_changes_between_members_as_percent_of_their_mean_size": 1.8}, "RPBE against rev-vdW-DF2": {"on_each_member's_sign": {"agree": 2, "disagree": 0}, "on_each_pair's_order": {"agree": 1, "disagree": 0}, "mean_difference": -0.095, "mean_absolute_difference_as_percent_of_the_mean_size": 8.0, "mean_absolute_difference_in_changes_between_members_as_percent_of_their_mean_size": 1.8}}}]}